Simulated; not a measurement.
{"formula": "Li2MnBr4", "space_group": "Cmmm", "property": "electric field gradients and quadrupole couplings", "method": {"name": "r²SCAN+U (U = 1.7 eV on Mn)", "program": "dft", "known_error": "In our tests on 74 crystals, none a known magnet or with a U, 83 quadrupole couplings lay typically 10% from the measured ones, but small ones can be far off, and in four salts with nearly degenerate d orbitals Fe's Mössbauer splittings were mostly 1.6 to 3 times too large."}, "notes": ["The gradients are for atoms at rest. Vzz is the tensor's principal value of largest size. A coupling is the size of eQVzz/h, for the isotope's tabulated quadrupole moment Q (Stone, IAEA, INDC(NDS)-0833, 2021). A site's number counts its element's sites in the structure's order.", "The gradients are those of the magnetic state, whose order, uneven filling of the orbitals or slight distortion can give a site a gradient or an asymmetry that the structure's symmetry forbids. Where it makes a site's atoms differ, the largest is given. An NQR line leaves out the hyperfine field of that order, which would split it.", "The remaining notes are on the crystal's structure and ground state.", "In our tests on five chlorides and bromides, the gap in r²SCAN with a U was up to 1.5 eV too narrow.", "r²SCAN+U can choose the wrong magnetic order, or give one to a crystal that really has none."], "values": {"sites": {"Li": {"Vzz_1e21_V_per_m2": 0.0}, "Mn": {"Vzz_1e21_V_per_m2": 0.32, "asymmetry": 0.02, "isotope": "55Mn", "quadrupole_coupling_size_MHz": 2.55, "highest_NQR_line_MHz": 0.764}, "Br1": {"Vzz_1e21_V_per_m2": 3.54, "asymmetry": 0.76, "Vzz_axis": "along c", "isotope": "79Br", "quadrupole_coupling_size_MHz": 26.5, "highest_NQR_line_MHz": 14.4}, "Br2": {"Vzz_1e21_V_per_m2": 3.09, "asymmetry": 0.16, "Vzz_axis": "along b (towards a neighbouring Mn)", "isotope": "79Br", "quadrupole_coupling_size_MHz": 23.1, "highest_NQR_line_MHz": 11.6}}}, "structure": {"cell": {"a": 7.798, "b": 11.061, "c": 3.885}, "sites": [["Li", "4e", 0.25, 0.25, 0], ["Mn", "2c", 0.5, 0, 0.5], ["Br", "4g", 0.259, 0, 0], ["Br", "4j", 0, 0.2563, 0.5]], "relaxed_in": "r²SCAN+U (U = 1.7 eV on Mn)", "starting_structure": "a calculated one from the Materials Project"}, "ground_state": {"method": "r²SCAN+U", "program": "dft", "energy_above_hull_meV_per_atom": 3, "magnetic_order": "antiferromagnetic"}, "notes_on_the_results": {"notes": ["By Löwdin's projections, Br1's p orbital along the axis of Vzz holds 1.86 electrons, and the two across it 1.89 each on average; Br2's p orbital along the axis of Vzz holds 1.87 electrons, and the two across it 1.91 each on average. These counts move charge from anions to cations, so they compare only between sites with like neighbours, and to about 0.03 electron. In our tests an imbalance of under 0.2 electron followed the gradient poorly.", "At Li, Vzz is under 0.005 in size, and is counted as zero."]}, "run_times": {"this_property": ["r²SCAN+U single point with electric field gradients (14 atoms, 120 k-points, spin-polarised): 17 s on 16 vCPUs (AMD EPYC).", "r²SCAN+U single point (14 atoms, 120 k-points, spin-polarised): 16 s on 16 vCPUs (AMD EPYC).", "Together these used 8.8 vCPU-minutes."]}}